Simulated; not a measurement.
{"formula": "Hf2IrAu3", "space_group": "P4mm", "property": "electric field gradients and quadrupole couplings", "method": {"name": "r²SCAN", "program": "dft", "known_error": "These runs use's own PAW data, which differ from the ground state's."}, "notes": ["The gradients are for atoms at rest. Vzz is the tensor's principal value of largest size. A coupling is the size of eQVzz/h, for the isotope's tabulated quadrupole moment Q (Stone, IAEA, INDC(NDS)-0833, 2021). A site's number counts its element's sites in the structure's order.", "Spin–orbit coupling is left out, which can move the gradients at and beside Hf, Ir and Au. In our tests it moved some heavy elements' by next to nothing, and Bi's in Bi₂Se₃ by over half."], "caution": "Some of these results are doubtful; see the notes after them.", "structure": {"cell": {"a": 3.516, "c": 8.68}, "sites": [["Hf", "1a", 0, 0, 0], ["Hf", "1b", 0.5, 0.5, 0.4788], ["Ir", "1a", 0, 0, 0.3321], ["Au", "1a", 0, 0, 0.6598], ["Au", "1b", 0.5, 0.5, 0.1556], ["Au", "1b", 0.5, 0.5, 0.8281]], "relaxed_in": "r²SCAN", "starting_structure": "a calculated one from the Open Quantum Materials Database"}, "values": {"sites": {"Hf1": {"Vzz_1e21_V_per_m2": -11.8, "asymmetry": 0.0, "isotope": "177Hf", "quadrupole_coupling_size_MHz": 959, "highest_NQR_line_MHz": 205}, "Hf2": {"Vzz_1e21_V_per_m2": 6.86, "asymmetry": 0.0, "isotope": "177Hf", "quadrupole_coupling_size_MHz": 559, "highest_NQR_line_MHz": 120}, "Ir": {"Vzz_1e21_V_per_m2": -24.9, "asymmetry": 0.0, "isotope": "191Ir", "quadrupole_coupling_size_MHz": 491, "highest_NQR_line_MHz": 245}, "Au1": {"Vzz_1e21_V_per_m2": -19.2, "asymmetry": 0.0, "Vzz_axis": "along c (along its bonds to Hf and Ir)", "isotope": "197Au", "quadrupole_coupling_size_MHz": 254, "highest_NQR_line_MHz": 127}, "Au2": {"Vzz_1e21_V_per_m2": -11.9, "asymmetry": 0.0, "Vzz_axis": "along c (along its bonds to Au and Hf)", "isotope": "197Au", "quadrupole_coupling_size_MHz": 157, "highest_NQR_line_MHz": 78.7}, "Au3": {"Vzz_1e21_V_per_m2": -9.81, "asymmetry": 0.0, "Vzz_axis": "along c (along its bonds to Au and Hf)", "isotope": "197Au", "quadrupole_coupling_size_MHz": 130, "highest_NQR_line_MHz": 64.9}}}, "ground_state": {"method": "r²SCAN", "program": "dft", "energy_above_hull_meV_per_atom": 12, "magnetic_order": "none"}, "notes_on_the_results": {"notes": ["By Löwdin's projections in the DFT code, Au1's d orbitals hold 9.59 electrons, and dxy + dx²−y² − (dxz + dyz)/2 − dz² is +0.04, with z along the axis of Vzz; Au2's d orbitals hold 9.49 electrons, and dxy + dx²−y² − (dxz + dyz)/2 − dz² is +0.03, with z along the axis of Vzz; Au3's d orbitals hold 9.56 electrons, and dxy + dx²−y² − (dxz + dyz)/2 − dz² is +0.03, with z along the axis of Vzz. These counts move charge from anions to cations, so they compare only between sites with like neighbours, and to about 0.03 electron. A positive imbalance makes Vzz more positive, but uneven p orbitals, which aren't counted, often outweigh it.", "The gradient at Au1, Au2 and Au3 is less sure than the known error says. Those of linear gold(I) were 11 to 38% too small, and those of square-planar gold(III) up to 1.9 mm/s off, most of all where the measured one is near zero.", "The gradient at Ir is less sure than the known error says.", "At Hf1, Hf2 and Ir, a coarser mesh of k-points may change the gradient by up to a quarter, or by 0.04 × 10²¹ V/m² where it is small."]}, "run_times": {"this_property": ["r²SCAN single point with electric field gradients (6 atoms, 3,888 k-points): 2.0 min on 4 vCPUs (Intel Xeon).", "r²SCAN single point with electric field gradients on a coarser k-mesh as a check (6 atoms, 1,620 k-points): 68 s on 4 vCPUs (Intel Xeon).", "r²SCAN single point (6 atoms, 784 k-points): 26 s on 4 vCPUs (AMD EPYC).", "Together these used 14 vCPU-minutes."]}}